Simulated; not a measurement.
{"formula": "Li3Mg2USe6", "space_group": "C2/m", "property": "effective masses", "method": {"name": "r²SCAN without spin–orbit coupling or phonons, as the bare bands' conductivity masses, averaged over each edge's carriers at 300 K", "program": "The DFT code and BoltzTraP2 26.3.1"}, "notes": ["A carrier's mass is the harmonic mean over directions.", "The distance to the next band is the least at one k-point, among the states within 0.1 eV of the edge.", "The masses are averaged over magnetic domains.", "The moments are held in their order, which a real crystal may have lost at 300 K. Another order, even of nearly the same energy, can halve or double a heavy mass.", "Values are capped at 50 mₑ. A heavier mass is only rough, and the interpolation's noise can make it far too light.", "In reality an actinide's 5f bands are much changed by spin–orbit coupling and by correlation, which are left out, so the figures for any edge that is made of them are only a rough guide.", "The remaining notes are on the crystal's structure and ground state.", "A partly filled 5f shell has several states in r²SCAN, and a calculation can end in one that is up to 0.1 eV per atom above the lowest, with another gap and another ranking of the magnetic orders.", "The ground state's moments on uranium are the spins alone, without the orbital moments that spin–orbit coupling brings. The real moments on uranium, and their order, may be quite different, or they may vanish.", "r²SCAN puts the filled 5f levels of uranium too high and the empty ones too low, so the real gap may be much wider than r²SCAN's.", "With spin–orbit coupling a gap in r²SCAN is usually too narrow, so it needn't be nearer the real one than the gap without.", "r²SCAN can choose the wrong magnetic order, or give one to a crystal that really has none."], "caution": "Some of these results are doubtful; see the notes after them.", "values": {"electron_mass_mₑ": 6.0, "electron_masses_by_direction_mₑ": {"along b": 5.1, "at 10° from the normal to the ab plane": 5.1, "at 10° from a": 9.3}, "electron_density_of_states_mass_mₑ": 8.5, "effective_density_of_conduction_states_at_300_K_per_cm3": 6.2e+20, "distance_to_the_next_conduction_band_of_its_spin_eV": 0.0, "hole_mass_mₑ": "over 50", "hole_masses_by_direction_mₑ": {"along b": "over 50", "at 4° from [101]": "over 50", "at 5° from [10−1]": "over 50"}, "hole_density_of_states_mass_mₑ": 24, "effective_density_of_valence_states_at_300_K_per_cm3": 3e+21, "distance_to_the_next_valence_band_of_its_spin_eV": 0.05}, "structure": {"cell": {"a": 6.763, "b": 11.713, "c": 6.827, "beta": 109.25}, "sites": [["Li", "2a", 0, 0, 0], ["Li", "4g", 0, 0.3373, 0], ["Mg", "4h", 0, 0.1672, 0.5], ["U", "2d", 0, 0.5, 0.5], ["Se", "4i", 0.2467, 0, 0.7432], ["Se", "8j", 0.2481, 0.3331, 0.7456]], "relaxed_in": "r²SCAN", "starting_structure": "a calculated one from the Alexandria database"}, "ground_state": {"method": "r²SCAN", "program": "dft", "energy_above_hull_meV_per_atom": 0, "magnetic_order": "antiferromagnetic"}, "notes_on_the_results": {"notes": ["Holes: 220 mₑ along b, 250 at 4° from [101] and 590 at 5° from [10−1], with a harmonic mean of 290. Their density-of-states mass, with all bands and valleys, is 24.4 mₑ. At the edge's own wavevector, the next band of its spin lies 0.23 eV lower. Among the states within 0.1 eV of the edge, that vertical distance falls to about 0.05 eV.", "HSE06 puts a band edge in another valley, so the masses may differ from these.", "The magnetic cell is twice as large as the crystal's primitive cell. That folds the bands, so the next band can be the same one, brought from another wavevector.", "A check of the slopes at some points suggests that the interpolation makes the electrons about 9% too heavy.", "The remaining notes are on the crystal's structure and ground state.", "The ground state's band edges weren't searched for again with spin–orbit coupling, so its gap with that may be too wide."], "on_the_method": {"known_error": "We have no test on magnets or on bands as narrow as its electrons' and holes', whose masses depend strongly on the functional, and whose real carriers often hop as small polarons."}}, "run_times": {"this_property": ["r²SCAN single point with band energies, 6 runs (24 atoms, 96 k-points, spin-polarised): from 33 s (bands at 1 k-point) to 3.6 min (bands at 320 k-points) on 16 vCPUs, summing to 13 min.", "BoltzTraP2, band interpolation and Boltzmann transport (24 atoms, 26 bands, 578 irreducible k-points): 15 s on 4 vCPUs (AMD EPYC).", "Together these used 3.6 vCPU-hours."]}}